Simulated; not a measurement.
{"material": "amorphous Al₅₀Si₃₈Zr₁₂ oxide", "nominal_atomic_percent": {"Al": 18.18, "O": 63.64, "Si": 13.82, "Zr": 4.36}, "how_its_cells_were_made": "The learned potential PET-MAD-S 1.6 cooled 6 melts of about 99 atoms (starting temperature 3700 to 4300 K) at 82 to 94 K/ps, with its pressure corrected to DFT's, to 45% of their starting temperature, and then to 300 K in a few ps. VASP, in r²SCAN+rVV10 without spin, then relaxed each glass's atoms and volume at 0 K. Springs kept the hot anions from pairing. So fast a quench leaves more disorder than a real glass has, and the composition may really crystallise or unmix.", "cell": "Number 5 of 6. One cell's values scatter about the glass's.", "atoms_in_the_cell": {"Al": 18, "O": 63, "Si": 13, "Zr": 5}, "structure": {"method": "A learned potential's quench, last relaxed in r²SCAN+rVV10 by our DFT code.", "cubic_cell_side_angstrom": 11.006, "positions_angstrom": {"Al": [[2.56, 10.66, 5.21], [9.98, 8.76, 8.01], [8.07, 10.86, 8.4], [11.0, 3.05, 7.57], [9.58, 8.02, 2.43], [5.62, 10.16, 6.28], [5.32, 0.11, 3.42], [0.81, 3.52, 3.34], [8.13, 7.07, 8.24], [0.38, 9.59, 3.85], [0.44, 6.07, 4.39], [5.74, 5.64, 9.72], [0.06, 7.55, 10.49], [3.7, 9.4, 8.07], [7.51, 4.3, 0.73], [6.7, 8.52, 3.63], [9.51, 8.16, 5.36], [10.67, 0.11, 6.4]], "O": [[0.19, 4.48, 0.32], [5.77, 4.41, 8.53], [6.17, 7.18, 2.59], [6.8, 1.04, 0.9], [4.08, 8.15, 9.38], [3.83, 10.58, 6.56], [10.46, 2.52, 3.76], [10.81, 4.7, 7.13], [8.19, 1.54, 4.83], [8.05, 3.8, 10.17], [8.06, 1.32, 9.25], [1.72, 6.62, 5.59], [1.41, 0.31, 6.56], [2.41, 8.47, 7.49], [9.88, 6.3, 5.35], [6.5, 7.14, 8.95], [6.56, 2.82, 6.54], [3.29, 10.51, 0.9], [9.65, 2.14, 0.37], [6.78, 5.87, 0.24], [2.83, 5.92, 8.13], [4.42, 1.62, 10.87], [10.16, 9.98, 5.13], [8.58, 8.26, 6.98], [6.03, 3.5, 1.17], [4.71, 1.49, 2.4], [9.73, 7.48, 9.2], [4.28, 4.22, 6.29], [5.76, 0.72, 5.02], [4.43, 2.18, 7.88], [5.88, 9.02, 5.03], [6.04, 8.31, 0.13], [5.47, 10.32, 10.23], [7.12, 0.17, 6.91], [7.53, 9.46, 9.38], [1.7, 2.67, 2.08], [0.19, 9.27, 10.61], [8.46, 8.21, 3.89], [0.02, 8.23, 6.72], [10.32, 2.71, 9.1], [1.67, 7.02, 10.17], [0.73, 0.51, 0.97], [1.28, 0.13, 3.77], [1.72, 3.01, 7.24], [10.58, 9.54, 2.21], [3.23, 10.73, 9.21], [8.83, 4.89, 1.7], [10.44, 6.92, 1.08], [10.24, 1.88, 6.36], [8.93, 3.94, 5.45], [4.16, 5.85, 10.37], [3.65, 10.79, 3.81], [8.18, 8.13, 1.28], [6.43, 10.0, 2.59], [9.15, 10.63, 0.42], [9.81, 10.51, 7.88], [1.38, 4.41, 4.73], [1.81, 9.07, 4.98], [1.8, 1.92, 9.66], [5.48, 9.29, 7.86], [10.93, 7.75, 3.77], [0.14, 5.15, 2.83], [8.3, 5.57, 7.44]], "Si": [[10.35, 5.3, 1.4], [10.68, 10.3, 0.73], [8.91, 2.47, 9.96], [6.93, 1.44, 5.84], [1.56, 8.08, 6.25], [5.88, 8.71, 9.43], [5.28, 3.47, 7.35], [9.42, 5.15, 6.41], [6.77, 7.26, 1.13], [5.52, 2.0, 1.05], [3.11, 6.74, 9.53], [9.48, 2.51, 4.99], [4.06, 0.03, 10.59]], "Zr": [[0.56, 2.49, 0.1], [2.43, 4.81, 6.55], [2.52, 0.74, 2.28], [7.26, 10.17, 0.57], [2.68, 1.35, 8.0]]}}, "density": {"method": "The volume that VASP's r²SCAN+rVV10 gave after the learned potential's quench.", "known_error": "It was 4% from the measured density (root mean square) in 45 oxide glasses and dense films.", "g_per_cm3": 2.88}, "thermal_conductivity": {"method": "Calculated by the harmonic theory of Allen and Feldman, in r²SCAN+rVV10 without spin, by our plane-wave PAW DFT code. That relaxed the cell's atoms again at its volume, to 0.003 eV/Å, and found its force constants by perturbation theory, at 500 eV and Γ. They were interpolated to 4×4×4 wavevectors, with the long-ranged forces of the Born charges. A mode's diffusivity sums its couplings to the others by the heat flux, and we gave that sum's delta function a Gaussian's standard deviation of 1.5 meV, which is four spacings of the lower half of the modes. The modes have Bose–Einstein statistics, and the structure is frozen at every temperature. Anharmonicity, the long free paths of sound waves, any electrons' heat and a film's interfaces are left out.", "known_error": "It usually reads low, and it failed its check on films. For about 55 bulk oxide glasses at room temperature, it gave a median 0.8 of the measured value, and 0.65 to 1.1 for eight in ten. About a quarter of those were measured as diffusivities, which we multiplied by our own heat capacities. For 19 oxide and nitride films the median was 0.8 too, but that range was 0.5 to 1.6, and it predicted the changes between one laboratory's films no better than assuming none. In–Zn and In–Ga–Zn oxides read 0.45 to 0.75, and no oxide of Hf or Zr could be checked. Other temperatures are nearly unchecked, and the cold values can be much lower still, as Si₃N₄'s was at 100 K.", "at_300_k_w_per_m_k": 0.916, "along_x_y_and_z_at_300_k_w_per_m_k": [0.889, 0.942, 0.915], "by_temperature_w_per_m_k": {"100 K": 0.407, "150 K": 0.597, "200 K": 0.737, "250 K": 0.84, "300 K": 0.916, "400 K": 1.02, "500 K": 1.08, "600 K": 1.11}}, "dielectric_response": {"method": "Perturbation theory in r²SCAN+rVV10 by our DFT code, on a shifted 2×2×2 mesh, with the ions' part from the harmonic modes at Γ. One soft mode can dominate that part in a cell.", "known_error": "These weren't themselves checked against measurements. In 356 oxide cells both constants were a median 2% above those of a method in VASP, whose static constant erred by about 25% against measured oxides. That one was 1.6 to 1.8 times too high for five of nine films with much La or Zr, and only 0.4 to 0.6 of the four highest measured constants, those of Nb₂O₅, SrTa₂O₆, LaLuO₃ and a bismuth borate.", "electronic_dielectric_constant": 2.61, "static_dielectric_constant": 6.47, "mean_born_charges_e": {"Al": 2.74, "O": -1.8, "Si": 3.26, "Zr": 4.38}}, "run_times": ["r²SCAN+rVV10 relaxation, perturbation theory with a field and Allen–Feldman sums in our DFT code (99 atoms): 445 s on 16 vCPUs (AMD EPYC)."]}